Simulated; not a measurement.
{"formula": "BaZrV2O8", "space_group": "P-3m1", "property": "refractive index and optical absorption", "method": {"name": "r²SCAN by independent particles, moved to HSE06's gap, without excitons, local fields, phonons or spin–orbit coupling", "program": "dft", "known_error": "In our tests on 54 crystals with direct gaps over 1.2 eV, it missed the refractive index measured below the gap by 3% on average, while Abbe numbers were about a quarter too high, and absorption near the edge was often only half the measured."}, "notes": ["The onsets share the error of HSE06's gap. In our tests on 35 oxides of early transition metals to which it gave over 4 eV, HSE06's gap was always wider than the measured one, mostly an edge of absorption, by 1.0 eV on average.", "The remaining notes are on the crystal's structure and ground state.", "In our tests on thirteen oxides of pentavalent V, the gap in r²SCAN was from 13% narrower than the measured one to 30% wider, and more often wider."], "structure": {"cell": {"a": 5.627, "c": 7.311}, "sites": [["Ba", "1a", 0, 0, 0], ["Zr", "1b", 0, 0, 0.5], ["V", "2d", "1/3", "2/3", 0.2462], ["O", "2d", "1/3", "2/3", 0.0217], ["O", "6i", 0.1648, 0.8352, 0.3196]], "relaxed_in": "r²SCAN", "starting_structure": "a calculated one, made by putting other elements into a structure from the Materials Project or the Crystallography Open Database and relaxing it with the learned potential PET-OMat"}, "values": {"refractive_index_at_long_wavelengths": 1.93, "electronic_permittivity": 3.72, "refractive_index_at_589_nm": 1.98, "refractive_index_at_589_nm_by_polarisation": {"across c": 1.96, "along c": 2.03}, "birefringence_at_long_wavelengths": 0.067, "birefringence_at_589_nm": 0.066, "abbe_number": 25, "onset_of_direct_absorption_at_1_per_μm_eV": 4.81, "onset_above_band_gap_eV": 0.25, "onset_of_direct_absorption_at_10_per_μm_eV": 4.9, "direct_absorption_at_589_nm_per_μm": 0, "efficiency_of_an_ideal_solar_cell_0.5_μm_thick_by_direct_absorption_percent": 0.0}, "ground_state": {"method": "r²SCAN", "program": "dft", "energy_above_hull_meV_per_atom": 0, "magnetic_order": "none"}, "notes_on_the_results": {"notes": ["Every transition is moved up by 1.11 eV, which makes the least direct gap 4.55 eV, as in HSE06. That is also its band gap.", "The transition across r²SCAN's least direct gap, at Γ, is forbidden or nearly so: its Kane energy 2|p|²/m is under 0.01 eV. The first transition at that point whose mean Kane energy is 1 eV or more lies 0.26 eV higher.", "The polarisations' onsets lie close together: their spread, from where one reaches 1 per μm to where all do, is 0.07 eV.", "Up to 12 eV, the mean ε₂, smoothed, has 6 peaks, of which the lowest in energy and the most prominent are 5.3 at 5.5 eV, 5.2 at 6.9 eV, 4.6 at 8.3 eV and 4.8 at 9.5 eV."]}, "run_times": {"this_property": ["HSE06 single point with band energies (12 atoms, 36 k-points, bands at 3 k-points): 20 s on 16 vCPUs (AMD EPYC).", "r²SCAN single point with independent-particle optics, 2 runs (12 atoms, 100 k-points): 14 s (1 k-point for the optics, 41 empty bands) and 6.9 min (61 empty bands) on 4 vCPUs (AMD EPYC).", "Together these used 34 vCPU-minutes."]}}